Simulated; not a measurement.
{"series": "Cu adatoms at steps of Zr", "what_changes": "the step", "about": "These values are gathered from the members' own records, and the series may have further members that aren't given here. A pair of members is compared in the methods that have both. The methods disagree on it if two put it in opposite orders, each by more than any stated margin, and it's otherwise too close to tell if one is within that margin. Signs are counted likewise. A percentage is null where the mean size is within the margin. Agreement between methods doesn't show that they're right.", "quantities": [{"quantity": "barrier for hopping along the step's foot, in eV", "methods_and_checks": ["Plane-wave PAW in the DFT code. Sites and paths were searched on a learned potential that was corrected to each member's first method, and were converged in every semilocal one, while any hybrid's values are single points. The steps lie only four to six rows apart, and wider terraces weren't tried. That, the slab's thinness and its k-mesh can each move a small value by a large part of itself. A barrier for hopping is the highest saddle on the lowest route that was found from the adatom's lowest site to a copy of it, less that site's energy. Against 5 measured barriers along steps, r²SCAN+rVV10's median error is 35% (0.27 eV), and against 10 measured Ehrlich–Schwoebel barriers it is 0.15 eV (120% of their mean size), with 0.68 eV the worst. PBEsol's are 39% and 136%, and RPBE's 30% and 98%. Always guessing the median measured value would err by 18% and 0.05 eV (44%), so both miss our marks. It was noticed afterwards that one measured descent probably counts from a trap at the step's brink. Counted so, r²SCAN+rVV10's median error falls to 0.10 eV (85%), which still misses. Real steps have kinks, at which descent can be easier."], "members": [{"member": "a B step (with a triangular microfacet) of Zr(0001)", "note": "Its own record lists a doubt.", "PBEsol": 0.215, "r²SCAN+rVV10": 0.298, "RPBE": 0.234}, {"member": "an A step (with a square microfacet) of Zr(0001)", "note": "Its own record lists a doubt.", "PBEsol": 0.403, "r²SCAN+rVV10": 0.398, "RPBE": 0.358}], "agreement": {"margin": 0.02, "all methods": {"on_each_member's_sign": {"agree": 2, "disagree": 0}, "on_each_pair's_order": {"agree": 1, "disagree": 0}}, "r²SCAN+rVV10 against PBEsol": {"on_each_member's_sign": {"agree": 2, "disagree": 0}, "on_each_pair's_order": {"agree": 1, "disagree": 0}, "mean_difference": 0.039, "mean_absolute_difference_as_percent_of_the_mean_size": 14.2, "mean_absolute_difference_in_changes_between_members_as_percent_of_their_mean_size": 46.8}, "RPBE against PBEsol": {"on_each_member's_sign": {"agree": 2, "disagree": 0}, "on_each_pair's_order": {"agree": 1, "disagree": 0}, "mean_difference": -0.013, "mean_absolute_difference_as_percent_of_the_mean_size": 10.4, "mean_absolute_difference_in_changes_between_members_as_percent_of_their_mean_size": 34.0}}}, {"quantity": "Ehrlich–Schwoebel barrier, by a hop, in eV", "methods_and_checks": ["Plane-wave PAW in the DFT code. Sites and paths were searched on a learned potential that was corrected to each member's first method, and were converged in every semilocal one, while any hybrid's values are single points. The steps lie only four to six rows apart, and wider terraces weren't tried. That, the slab's thinness and its k-mesh can each move a small value by a large part of itself. An Ehrlich–Schwoebel barrier is the descent's saddle less that of the terrace's hop. Against 5 measured barriers along steps, r²SCAN+rVV10's median error is 35% (0.27 eV), and against 10 measured Ehrlich–Schwoebel barriers it is 0.15 eV (120% of their mean size), with 0.68 eV the worst. PBEsol's are 39% and 136%, and RPBE's 30% and 98%. Always guessing the median measured value would err by 18% and 0.05 eV (44%), so both miss our marks. It was noticed afterwards that one measured descent probably counts from a trap at the step's brink. Counted so, r²SCAN+rVV10's median error falls to 0.10 eV (85%), which still misses. Real steps have kinks, at which descent can be easier."], "members": [{"member": "a B step (with a triangular microfacet) of Zr(0001)", "note": "Its own record lists a doubt.", "PBEsol": 0.792, "r²SCAN+rVV10": 0.703, "RPBE": 0.608}, {"member": "an A step (with a square microfacet) of Zr(0001)", "note": "Its own record lists a doubt.", "PBEsol": 0.718, "r²SCAN+rVV10": 0.682, "RPBE": 0.54}], "agreement": {"margin": 0.02, "all methods": {"on_each_member's_sign": {"agree": 2, "disagree": 0}, "on_each_pair's_order": {"agree": 1, "disagree": 0}}, "r²SCAN+rVV10 against PBEsol": {"on_each_member's_sign": {"agree": 2, "disagree": 0}, "on_each_pair's_order": {"agree": 1, "disagree": 0}, "mean_difference": -0.0625, "mean_absolute_difference_as_percent_of_the_mean_size": 8.3, "mean_absolute_difference_in_changes_between_members_as_percent_of_their_mean_size": 71.6}, "RPBE against PBEsol": {"on_each_member's_sign": {"agree": 2, "disagree": 0}, "on_each_pair's_order": {"agree": 1, "disagree": 0}, "mean_difference": -0.181, "mean_absolute_difference_as_percent_of_the_mean_size": 24.0, "mean_absolute_difference_in_changes_between_members_as_percent_of_their_mean_size": 8.1}}}, {"quantity": "Ehrlich–Schwoebel barrier, by exchange, in eV", "methods_and_checks": ["Plane-wave PAW in the DFT code. Sites and paths were searched on a learned potential that was corrected to each member's first method, and were converged in every semilocal one, while any hybrid's values are single points. The steps lie only four to six rows apart, and wider terraces weren't tried. That, the slab's thinness and its k-mesh can each move a small value by a large part of itself. An Ehrlich–Schwoebel barrier is the descent's saddle less that of the terrace's hop. Against 5 measured barriers along steps, r²SCAN+rVV10's median error is 35% (0.27 eV), and against 10 measured Ehrlich–Schwoebel barriers it is 0.15 eV (120% of their mean size), with 0.68 eV the worst. PBEsol's are 39% and 136%, and RPBE's 30% and 98%. Always guessing the median measured value would err by 18% and 0.05 eV (44%), so both miss our marks. It was noticed afterwards that one measured descent probably counts from a trap at the step's brink. Counted so, r²SCAN+rVV10's median error falls to 0.10 eV (85%), which still misses. Real steps have kinks, at which descent can be easier."], "members": [{"member": "a B step (with a triangular microfacet) of Zr(0001)", "note": "Its own record lists a doubt.", "PBEsol": 0.254, "r²SCAN+rVV10": 0.188, "RPBE": 0.336}, {"member": "an A step (with a square microfacet) of Zr(0001)", "note": "Its own record lists a doubt.", "PBEsol": 0.237, "r²SCAN+rVV10": 0.351, "RPBE": 0.441}], "agreement": {"margin": 0.02, "all methods": {"on_each_member's_sign": {"agree": 2, "disagree": 0}, "on_each_pair's_order": {"agree": 0, "disagree": 0, "too_close_to_tell": 1}}, "r²SCAN+rVV10 against PBEsol": {"on_each_member's_sign": {"agree": 2, "disagree": 0}, "on_each_pair's_order": {"agree": 0, "disagree": 0, "too_close_to_tell": 1}, "mean_difference": 0.024, "mean_absolute_difference_as_percent_of_the_mean_size": 36.7, "mean_absolute_difference_in_changes_between_members_as_percent_of_their_mean_size": null}, "RPBE against PBEsol": {"on_each_member's_sign": {"agree": 2, "disagree": 0}, "on_each_pair's_order": {"agree": 0, "disagree": 0, "too_close_to_tell": 1}, "mean_difference": 0.143, "mean_absolute_difference_as_percent_of_the_mean_size": 58.2, "mean_absolute_difference_in_changes_between_members_as_percent_of_their_mean_size": null}}}, {"quantity": "energy at the step's foot, from the terrace, in eV", "methods_and_checks": ["Plane-wave PAW in the DFT code. Sites and paths were searched on a learned potential that was corrected to each member's first method, and were converged in every semilocal one, while any hybrid's values are single points. The steps lie only four to six rows apart, and wider terraces weren't tried. That, the slab's thinness and its k-mesh can each move a small value by a large part of itself. It is negative where the step's foot binds the adatom more strongly than the terrace does. It wasn't checked against measurements."], "members": [{"member": "a B step (with a triangular microfacet) of Zr(0001)", "note": "Its own record lists a doubt.", "PBEsol": -0.453, "r²SCAN+rVV10": -0.531, "RPBE": -0.348}, {"member": "an A step (with a square microfacet) of Zr(0001)", "note": "Its own record lists a doubt.", "PBEsol": -0.513, "r²SCAN+rVV10": -0.608, "RPBE": -0.398}], "agreement": {"margin": 0.02, "all methods": {"on_each_member's_sign": {"agree": 2, "disagree": 0}, "on_each_pair's_order": {"agree": 1, "disagree": 0}}, "r²SCAN+rVV10 against PBEsol": {"on_each_member's_sign": {"agree": 2, "disagree": 0}, "on_each_pair's_order": {"agree": 1, "disagree": 0}, "mean_difference": -0.0865, "mean_absolute_difference_as_percent_of_the_mean_size": 17.9, "mean_absolute_difference_in_changes_between_members_as_percent_of_their_mean_size": 28.3}, "RPBE against PBEsol": {"on_each_member's_sign": {"agree": 2, "disagree": 0}, "on_each_pair's_order": {"agree": 1, "disagree": 0}, "mean_difference": 0.11, "mean_absolute_difference_as_percent_of_the_mean_size": 22.8, "mean_absolute_difference_in_changes_between_members_as_percent_of_their_mean_size": 16.7}}}, {"quantity": "adsorption energy at the step's foot, in eV", "methods_and_checks": ["Plane-wave PAW in the DFT code. Sites and paths were searched on a learned potential that was corrected to each member's first method, and were converged in every semilocal one, while any hybrid's values are single points. The steps lie only four to six rows apart, and wider terraces weren't tried. That, the slab's thinness and its k-mesh can each move a small value by a large part of itself. An adsorption energy is from the clean slab and the free atom, and is negative where the atom binds. Against 26 measured adsorption energies of metal atoms, nearly all on metals, r²SCAN+rVV10's median error is 26% (0.53 eV; always guessing the measured median gives 15%), and it binds too strongly in 21. That misses our mark of 10%."], "members": [{"member": "a B step (with a triangular microfacet) of Zr(0001)", "note": "Its own record lists a doubt.", "PBEsol": -4.245, "r²SCAN+rVV10": -4.273, "RPBE": -3.432}, {"member": "an A step (with a square microfacet) of Zr(0001)", "note": "Its own record lists a doubt.", "PBEsol": -4.357, "r²SCAN+rVV10": -4.371, "RPBE": -3.531}], "agreement": {"margin": 0.02, "all methods": {"on_each_member's_sign": {"agree": 2, "disagree": 0}, "on_each_pair's_order": {"agree": 1, "disagree": 0}}, "r²SCAN+rVV10 against PBEsol": {"on_each_member's_sign": {"agree": 2, "disagree": 0}, "on_each_pair's_order": {"agree": 1, "disagree": 0}, "mean_difference": -0.021, "mean_absolute_difference_as_percent_of_the_mean_size": 0.5, "mean_absolute_difference_in_changes_between_members_as_percent_of_their_mean_size": 12.5}, "RPBE against PBEsol": {"on_each_member's_sign": {"agree": 2, "disagree": 0}, "on_each_pair's_order": {"agree": 1, "disagree": 0}, "mean_difference": 0.82, "mean_absolute_difference_as_percent_of_the_mean_size": 19.1, "mean_absolute_difference_in_changes_between_members_as_percent_of_their_mean_size": 11.6}}}]}